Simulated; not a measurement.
{"formula": "CaPtCuSi2", "space_group": "I-4m2", "property": "optical response and colour of a metal", "method": {"name": "r²SCAN", "program": "dft", "known_error": "In our tests on 21 metals, its reflectance near 633 nm missed the measured one by 4 percentage points in the median, but by 19 to 28 in copper, TiN and AuAl₂, and in an earlier test by 38 in VN."}, "notes": ["The spectrum is that of independent particles, without local fields or spin–orbit coupling. The free electrons' damping isn't calculated, but taken as 0.1 eV. The transitions between bands are smeared by 0.1 eV, and their lifetimes, which would smooth peaks and dips, are left out.", "A reflectance is a flat surface's at normal incidence, and the colour is that of its mirror reflection in daylight. They and ε are means over polarisations. The film is free-standing and has that mean ε, and the sunlight is AM1.5G. The sphere is far smaller than the wavelength, and a value for a range is a mean over photon energy. The dip is the lowest clear local minimum from 390 to 750 nm, and its place is only rough.", "r²SCAN puts the filled d bands of Cu too high, so any transitions from them begin too low, in a true metal by some tenths of an eV.", "The lowest plasmon is taken as the first energy at which ε₁ rises through zero with an ε₂ under 2, or under 5 if that zero is sharp. The strongest peak of energy loss can lie far higher. Over 8 eV ε₁ often grazes zero, so the plasmon can be many eV wide, and another zero could have counted. Its energy hasn't been tested against measurement."], "values": {"unscreened_plasma_energy_of_free_electrons_eV": 5.46, "least_unscreened_plasma_energy_over_polarisations_eV": 5.32, "polarisation_of_plasmon_and_onset": "none, as they are those of the mean ε", "lowest_plasmon_eV": 16.26, "interband_onset_eV": null, "reflectance_percent": {"450 nm": 36, "550 nm": 44, "633 nm": 59, "650 nm": 58}, "permittivity_at_633_nm": {"ε1": -6.2, "ε2": 10}, "dip_in_reflectance": {"wavelength_nm": 440, "reflectance_percent": 34}, "interband_ε2": {"0.5 eV": 52, "0.75 eV": 32, "1 eV": 27, "1.25 eV": 20, "1.5 eV": 12, "2 eV": 9.3, "3 eV": 9.4, "5 eV": 6.6}, "plasmonic_quality_−ε1/ε2_at_633_nm": 0.59, "colour_CIELAB": {"L*": 74, "a*": 7, "b*": 12, "C*": 14}, "sunlight_absorbed_by_an_opaque_piece_percent": 39, "daylight_through_a_10_nm_film_percent": 46, "width_of_hyperbolic_range_eV": 0.0, "absorption_of_a_small_sphere_in_water_um2_per_um3": {"400 to 700 nm": 26, "700 to 1350 nm": 6.2}, "mean_interband_ε2_from_800_to_2500_nm": 27}, "structure": {"cell": {"a": 4.116, "c": 9.878}, "sites": [["Ca", "2a", 0, 0, 0], ["Pt", "2c", 0, 0.5, 0.25], ["Cu", "2d", 0, 0.5, 0.75], ["Si", "4e", 0, 0, 0.379]], "relaxed_in": "r²SCAN", "starting_structure": "a calculated one from the Alexandria database"}, "ground_state": {"method": "r²SCAN", "program": "dft", "energy_above_hull_meV_per_atom": 13, "magnetic_order": "none"}, "notes_on_the_results": {"notes": ["The free electrons' plasma energy is 5.46 eV (5.3 across c and 5.7 along c). The mean ε₁ first rises through zero at 2.42 eV, but with an ε₂ of 7.8 that is too damped to count as a plasmon. The lowest zero that is sharp, or has little loss, is the plasmon at 16.26 eV.", "Up to 8 eV, the mean ε₂ of the transitions between bands has a local peak of 9.7 at 3.6 eV. It is already over 1 at 0.3 eV, the lowest energy that is looked at, so no onset is given. A clear window, in which it stays under 1 just above the plasmon, is looked for only where the plasmon lies under 5 eV.", "At 633 nm, depending on the polarisation, it reflects 56% across c and 65% along c, a contrast of 9 points.", "Between 0.5 and 5 eV, a small sphere of it in water absorbs with its most prominent peak at 2.64 eV, where its cross-section for each volume is 31 μm² per μm³ and ε is −1.5 + 4.8i for the polarisation that absorbs most. By 5 eV that cross-section has risen further, to 71. The sphere's plasmon needs ε₁ near −3.5 and a small ε₂.", "From 2.24 eV to 2.76 eV, ε₁ is negative for one polarisation and positive for another, and that is the widest of several such stretches. But to count as hyperbolic it has to be larger in size than ε₂ in both, and no such range is 0.05 eV wide. Within that stretch it comes nearest at 2.52 eV, where ε is 2.7 + 9.9i across c and −3.0 + 5.3i along c."]}, "run_times": {"this_property": ["r²SCAN single point with independent-particle optics (5 atoms, 864 k-points, 65 bands, k·p interpolation between the k-points): 58 s on 4 vCPUs (AMD EPYC)."]}}